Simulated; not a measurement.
{"formula": "RbCu3S2", "space_group": "C2/m", "property": "band gap", "method": {"name": "HSE06, without phonons or spin–orbit coupling, but for the values that name the coupling", "program": "dft", "known_error": "In our tests on 80 compounds of Cu or Ag, HSE06 missed the measured gap by 0.35 eV on average, and was usually too narrow."}, "notes": ["Coordinates of k are in the reciprocal axes of the conventional cell.", "The remaining notes are on the crystal's structure and ground state.", "A real form can lie above another if it is made at high pressure or temperature. DFT can also misrank two forms, as r²SCAN puts rutile above anatase, and hcp Co above bcc."], "values": {"band_gap_eV": 1.54, "gap_type": "indirect", "valence_top_at": "zone-boundary point k = (1, 0, −0.5)", "conduction_bottom_at": "Γ", "least_direct_gap_eV": 1.58, "least_direct_gap_at": "Γ", "band_gap_with_spin_orbit_eV": 1.54}, "structure": {"cell": {"a": 14.586, "b": 3.889, "c": 8.481, "beta": 111.84}, "sites": [["Rb", "4i", 0.1352, 0, 0.0428], ["Cu", "4i", 0.0645, 0, 0.4123], ["Cu", "4i", 0.3098, 0, 0.576], ["Cu", "4i", 0.4077, 0, 0.367], ["S", "4i", 0.1903, 0, 0.6791], ["S", "4i", 0.4749, 0, 0.75]], "relaxed_in": "r²SCAN", "starting_structure": "a calculated one from the Materials Project"}, "ground_state": {"method": "r²SCAN", "program": "dft", "energy_above_hull_meV_per_atom": 39, "band_gap_eV": 0.79, "magnetic_order": "none"}, "notes_on_the_results": {"notes": ["Spin–orbit coupling doesn't change the gap in r²SCAN on this structure, and so is taken not to change HSE06's.", "The remaining notes are on the crystal's structure and ground state.", "The crystal lies 39 meV per atom above another structure of this formula, one built by analogy with a form of CsCu₃S₂, in space group P-3m1."]}, "run_times": {"this_property": ["HSE06 single point with band energies (12 atoms, 80 k-points, bands at 3 k-points): 63 s on 16 vCPUs (AMD EPYC).", "r²SCAN+SOC single point with band energies (12 atoms, 80 k-points, with a search for the band edges over many further k-points): 23 s on 16 vCPUs (AMD EPYC).", "Together these used 23 vCPU-minutes.", "Of these, the runs added for a study of the band edges with spin–orbit coupling (methods run: r²SCAN+SOC) used 6.1 vCPU-minutes.", "A calculation may also rest on runs that weren't added for it."]}}